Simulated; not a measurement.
{"series": "Permittivity and gap: rock-salt MgO with 1 Sc for Mg in 16 formula units, made neutral, in the lowest arrangement found, stress-free", "what_changes": "what makes it neutral", "about": "These values are gathered from the members' own records, and the series may have further members that aren't given here. A pair of members is compared in the methods that have both. The methods disagree on it if two put it in opposite orders, each by more than any stated margin, and it's otherwise too close to tell if one is within that margin. Signs are counted likewise. A percentage is null where the mean size is within the margin. Agreement between methods doesn't show that they're right.", "quantities": [{"quantity": "1000 over the mean static permittivity", "methods_and_checks": ["DFT in VASP at 0 K, in small ordered cells, from structures that the learned potential PET-MAD proposed. Each functional has its own relaxations. Of the checks against measurements that bear on such cells, r²SCAN+rVV10 passed 2 and missed 1, as the members' records say. It missed the check of changes with doping and alloying. A doped cell is one arrangement in one shape of cell, either of which can decide the sign of a change. Measured films of about Mg₁₃Be₃O₁₆ have a permittivity of 18 (Lee and others), nearly twice MgO's, which this method misses: r²SCAN+rVV10 gives about 9.6, against MgO's 9.5."], "members": [{"member": "1 Li for Mg", "r²SCAN+rVV10": 94.1, "PBEsol": 87.6, "LDA": 93.8}, {"member": "1 N for O", "note": "By formal charges, its ions' shifts give a polarisation in µC/cm² of 2.2 in r²SCAN+rVV10, 2.2 in PBEsol and 2.2 in the LDA.", "r²SCAN+rVV10": 93.3, "PBEsol": 87.4, "LDA": 93.6}], "agreement": {"margin": 0.7, "all methods": {"on_each_member's_sign": {"agree": 2, "disagree": 0}, "on_each_pair's_order": {"agree": 0, "disagree": 0, "too_close_to_tell": 1}}, "PBEsol against r²SCAN+rVV10": {"on_each_member's_sign": {"agree": 2, "disagree": 0}, "on_each_pair's_order": {"agree": 0, "disagree": 0, "too_close_to_tell": 1}, "mean_difference": -6.2, "mean_absolute_difference_as_percent_of_the_mean_size": 6.6, "mean_absolute_difference_in_changes_between_members_as_percent_of_their_mean_size": 75.0}, "LDA against r²SCAN+rVV10": {"on_each_member's_sign": {"agree": 2, "disagree": 0}, "on_each_pair's_order": {"agree": 0, "disagree": 0, "too_close_to_tell": 1}, "mean_difference": 0.0, "mean_absolute_difference_as_percent_of_the_mean_size": 0.3, "mean_absolute_difference_in_changes_between_members_as_percent_of_their_mean_size": 75.0}}}, {"quantity": "the permittivity between fields of ±1 MV/cm along the most polarisable axis", "methods_and_checks": ["DFT in VASP at 0 K, in small ordered cells, from structures that the learned potential PET-MAD proposed. Each functional has its own relaxations. For such cells it has no check against measurements. A doped cell is one arrangement in one shape of cell, either of which can decide the sign of a change."], "members": [{"member": "1 Li for Mg", "r²SCAN+rVV10": 10.7, "PBEsol": 11.6, "LDA": 10.8}, {"member": "1 N for O", "r²SCAN+rVV10": 11.0, "PBEsol": 11.7, "LDA": 10.9}], "agreement": {"margin": 0.3, "all methods": {"on_each_member's_sign": {"agree": 2, "disagree": 0}, "on_each_pair's_order": {"agree": 0, "disagree": 0, "too_close_to_tell": 1}}, "PBEsol against r²SCAN+rVV10": {"on_each_member's_sign": {"agree": 2, "disagree": 0}, "on_each_pair's_order": {"agree": 0, "disagree": 0, "too_close_to_tell": 1}, "mean_difference": 0.8, "mean_absolute_difference_as_percent_of_the_mean_size": 7.4, "mean_absolute_difference_in_changes_between_members_as_percent_of_their_mean_size": 66.7}, "LDA against r²SCAN+rVV10": {"on_each_member's_sign": {"agree": 2, "disagree": 0}, "on_each_pair's_order": {"agree": 0, "disagree": 0, "too_close_to_tell": 1}, "mean_difference": 0.0, "mean_absolute_difference_as_percent_of_the_mean_size": 0.9, "mean_absolute_difference_in_changes_between_members_as_percent_of_their_mean_size": 66.7}}}, {"quantity": "the gap, in eV", "methods_and_checks": ["DFT in VASP at 0 K, in small ordered cells, from structures that the learned potential PET-MAD proposed. Each functional has its own relaxations, but for the hybrids and any G₀W₀, which are on the r²SCAN+rVV10 structures. Of the checks against measurements that bear on such cells, HSE06 passed 1 and missed none, as the members' records say. A doped cell is one arrangement in one shape of cell, either of which can decide the sign of a change."], "members": [{"member": "1 Li for Mg", "r²SCAN+rVV10": 5.81, "PBEsol": 4.75, "LDA": 5.13, "HSE06": 6.73, "dielectric-dependent hybrid": 8.02}, {"member": "1 N for O", "r²SCAN+rVV10": 4.87, "PBEsol": 3.93, "LDA": 4.25, "HSE06": 5.66, "dielectric-dependent hybrid": 6.8}], "agreement": {"margin": 0.02, "all methods": {"on_each_member's_sign": {"agree": 2, "disagree": 0}, "on_each_pair's_order": {"agree": 1, "disagree": 0}}, "PBEsol against r²SCAN+rVV10": {"on_each_member's_sign": {"agree": 2, "disagree": 0}, "on_each_pair's_order": {"agree": 1, "disagree": 0}, "mean_difference": -1.0, "mean_absolute_difference_as_percent_of_the_mean_size": 18.7, "mean_absolute_difference_in_changes_between_members_as_percent_of_their_mean_size": 12.8}, "LDA against r²SCAN+rVV10": {"on_each_member's_sign": {"agree": 2, "disagree": 0}, "on_each_pair's_order": {"agree": 1, "disagree": 0}, "mean_difference": -0.65, "mean_absolute_difference_as_percent_of_the_mean_size": 12.2, "mean_absolute_difference_in_changes_between_members_as_percent_of_their_mean_size": 6.4}, "HSE06 against r²SCAN+rVV10": {"on_each_member's_sign": {"agree": 2, "disagree": 0}, "on_each_pair's_order": {"agree": 1, "disagree": 0}, "mean_difference": 0.855, "mean_absolute_difference_as_percent_of_the_mean_size": 16.0, "mean_absolute_difference_in_changes_between_members_as_percent_of_their_mean_size": 13.8}, "dielectric-dependent hybrid against r²SCAN+rVV10": {"on_each_member's_sign": {"agree": 2, "disagree": 0}, "on_each_pair's_order": {"agree": 1, "disagree": 0}, "mean_difference": 2.07, "mean_absolute_difference_as_percent_of_the_mean_size": 38.8, "mean_absolute_difference_in_changes_between_members_as_percent_of_their_mean_size": 29.8}}}]}